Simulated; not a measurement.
{"formula": "Ba5Zr2N6", "space_group": "P-1", "property": "spin–orbit splittings at the band edges", "method": {"name": "r²SCAN with spin–orbit coupling", "program": "dft", "known_error": "In our tests on 11 semiconductors with no atom heavier than tellurium, r²SCAN's split-off energies were typically 5% under the measured ones (in Carrier and Wei, arXiv:cond-mat/0403409), while its gaps are usually too narrow, and its spin splittings have had only one test against measurement (Sakano et al., arXiv:1205.3005)."}, "notes": ["The bands, and so the gap, were made self-consistent with spin–orbit coupling, with no atom moved.", "The crystal has an inversion, which with time reversal keeps every level twofold, so no band's spins are split.", "Coordinates of k are in the reciprocal axes of the conventional cell.", "The remaining notes are on the crystal's structure and ground state.", "The gap in r²SCAN is typically 20 to 30% too narrow, by our tests."], "caution": "The crystal's structure or ground state is in some doubt; see the notes after the results.", "structure": {"cell": {"a": 6.677, "b": 9.926, "c": 9.94, "alpha": 105.79, "beta": 102.45, "gamma": 108.5}, "sites": [["Ba", "2i", 0.0261, 0.2087, 0.037], ["Ba", "2i", 0.1273, 0.3493, 0.44], ["Ba", "2i", 0.1795, 0.9319, 0.396], ["Ba", "2i", 0.189, 0.4921, 0.865], ["Ba", "2i", 0.4374, 0.0918, 0.8717], ["Zr", "2i", 0.4233, 0.6483, 0.3075], ["Zr", "2i", 0.4614, 0.7398, 0.7032], ["N", "2i", 0.2279, 0.6679, 0.1338], ["N", "2i", 0.2547, 0.0602, 0.1939], ["N", "2i", 0.2385, 0.758, 0.8128], ["N", "2i", 0.2625, 0.1837, 0.6458], ["N", "2i", 0.2736, 0.677, 0.477], ["N", "2i", 0.4464, 0.433, 0.2593]], "relaxed_in": "r²SCAN", "starting_structure": "a guess, made by putting other elements into another crystal's structure, and relaxing or resizing it with learned potentials"}, "values": {"r²SCAN_gap_without_the_coupling_eV": 1.9, "r²SCAN_gap_with_the_coupling_eV": 1.89, "valence_top_at": "near k = (−0.27, 0.5, 0.42)", "conduction_bottom_at": "Γ", "valence_spin_splitting_meV": 0, "valence_spin_splitting_coefficient_α_eV_Å": 0, "conduction_spin_splitting_meV": 0, "conduction_spin_splitting_coefficient_α_eV_Å": 0}, "ground_state": {"method": "r²SCAN", "program": "dft", "energy_above_hull_meV_per_atom": 8, "magnetic_order": "none"}, "notes_on_the_results": {"notes": ["Without the coupling, neither edge is a threefold level that lies clear of the other bands, so no split-off energy is given.", "The remaining notes are on the crystal's structure and ground state.", "Learned potentials relaxed some other structures of this formula and put them higher, and DFT didn't calculate them, so one may still be lower."]}, "run_times": {"this_property": ["r²SCAN+SOC single point with band energies (26 atoms, 24 k-points, with a search for the band edges over many further k-points): 38 s on 16 vCPUs (AMD EPYC)."]}}